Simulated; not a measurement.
{"formula": "NaSeO2Cl", "space_group": "P2_1/m", "property": "effective masses", "method": {"name": "r²SCAN without spin–orbit coupling or phonons, as the bare bands' conductivity masses, averaged over each edge's carriers at 300 K", "program": "The DFT code and BoltzTraP2 26.3.1", "known_error": "We have no test on bands as narrow as its holes', whose masses depend strongly on the functional, and whose real carriers often hop as small polarons, while in our tests the electrons' masses of 12 semiconductors were 8% off HSE06's."}, "notes": ["A carrier's mass is the harmonic mean over directions.", "The distance to the next band is the least at one k-point, among the states within 0.1 eV of the edge.", "Coordinates of k are in the reciprocal axes of the conventional cell.", "The remaining notes are on the crystal's structure and ground state.", "The gap in r²SCAN is typically 20 to 30% too narrow, by our tests."], "values": {"electron_mass_mₑ": 0.56, "electron_masses_by_direction_mₑ": {"along b": 0.21, "at 10° from c": 1.9, "at 10° from the normal to the bc plane": 13}, "electron_density_of_states_mass_mₑ": 2.3, "effective_density_of_conduction_states_at_300_K_per_cm3": 8.8e+19, "conduction_bottom_at": "near k = (0.5, 0.36, −0.5)", "distance_to_the_next_conduction_band_eV": 1.56, "hole_mass_mₑ": 4.0, "hole_masses_by_direction_mₑ": {"along b": 2.2, "at 5° from the normal to the ab plane": 5.2, "at 5° from a": 10}, "hole_density_of_states_mass_mₑ": 7.6, "effective_density_of_valence_states_at_300_K_per_cm3": 5.3e+20, "valence_top_at": "Γ", "distance_to_the_next_valence_band_eV": 0.02}, "structure": {"cell": {"a": 6.024, "b": 3.979, "c": 7.307, "beta": 104.05}, "sites": [["Na", "2e", 0.2294, 0.25, 0.4652], ["Se", "2e", 0.1333, 0.25, 0.8978], ["Cl", "2e", 0.5624, 0.25, 0.276], ["O", "2e", 0.927, 0.25, 0.046], ["O", "2e", 0.9709, 0.25, 0.6841]], "relaxed_in": "r²SCAN", "starting_structure": "a calculated one from the Alexandria database"}, "ground_state": {"method": "r²SCAN", "program": "dft", "energy_above_hull_meV_per_atom": 63, "magnetic_order": "none"}, "run_times": {"this_property": ["r²SCAN single point with band energies, 2 runs (10 atoms, 60 k-points): 7 s (bands at 1 k-point) and 16 s (bands at 84 k-points) on 4 vCPUs (Intel Xeon).", "r²SCAN single point with band energies, 4 runs (10 atoms, 60 k-points): from 5 s (bands at 264 k-points) to 13 s (bands at 320 k-points) on 16 vCPUs, summing to 36 s.", "BoltzTraP2, band interpolation and Boltzmann transport (10 atoms, 6 bands, 602 irreducible k-points): 10 s on 4 vCPUs (AMD EPYC).", "Together these used 12 vCPU-minutes."]}}